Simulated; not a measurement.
{"step": "Mo(HBr)NBr2* → MoNBr2* + HBr*", "face": "β-Mo₂N(001)", "about": "Part of a network of reactions for the thermal atomic layer deposition of Mo2N on itself. The slab was cut from the crystal at rev-vdW-DF2's lattice (a = 4.244, c = 7.987 Å), and is 10.3 Å thick, with its lowest 67% of atoms held and Mo and N outermost. In rev-vdW-DF2 it had the lowest surface energy of 12 endings with the film's own formula, of 8 low-index faces that aren't polar, each in its smallest cell. In rev-vdW-DF2's tests of this slab with Cl, CO and an adatom, a finer k-mesh than the energies' moved an energy of adsorption by up to 0.03 eV (1.3%), a wider cell (where the site was the same) by 0.01 eV (0.4%), and more held layers by 0.01 eV (0.6%), where the percentages are of those energies' mean size. In rev-vdW-DF2 3.5% of the bulk crystal's phonon modes are imaginary, down to 125i cm⁻¹, so it may distort, though this slab didn't. By that functional's static energies this ending would take up more N wherever the film is stable, so a lone fragment here binds to a face that would probably be partly covered. Vibrations are taken on a rigid slab, so by the reduced mass the stretch of a bond to one of its N, other than H's, can be a quarter or more too low. The film is taken to be this form of the crystal, though it may grow in another, or be amorphous.", "method": "Plane-wave PAW DFT in our DFT code. rev-vdW-DF2 made the structures and vibrations, from starts that learned potentials proposed, and r²SCAN+rVV10, optB88-vdW and RPBE are single points on those structures. optB88-vdW is close kin to rev-vdW-DF2, so their agreement shows little, and RPBE has no dispersion, so it binds large fragments too weakly. A star marks what is adsorbed. Each fragment is alone in its cell on a clean face, where a film that grows is crowded and rough. Energies are electronic, with no zero-point energy unless they say so. The slab is Mo72N36, with its lowest 72 atoms held, in a cell of 1.08 nm² by 27.5 Å, with a dipole correction. Its k-mesh is 2×2 shifted for structures and 3×3 shifted for energies, which are extrapolated from a Gaussian smearing of 0.2 eV. Each energy had a search for lower electronic states. rev-vdW-DF2's also tested for a magnet, and the other methods have spin only where it found one. Wavenumbers are with the slab held still, so by the reduced mass the stretch of a bond to one of its atoms is too low, by up to about half where that atom is much the lighter. Reactants and products are each at their lowest found, and apart, from runs that aren't among those timed here. Atoms count as bonded within 1.22 times the sum of their covalent radii plus 0.1 Å, and hollows of different stacking aren't told apart.", "search": "The learned potential PET-MAD began 18 scans and 40 guesses with the bonds half made, and refined the lowest, which it also tried at 24 other places. Another learned potential climbed from 32 copies of the lowest tops. A second search began from a low pose of Mo(HBr)NBr2* that DFT had relaxed, and DFT also tried pulling that apart. DFT tried 5 of the lowest paths, and a lower one may exist. Moves between sites and conformers are taken to be faster than the step. One calculator jumped between all these structures, which is the likely cause of any warning on its trajectory's energy.", "known_errors": ["Against 15 barriers of small molecules on Ru, Rh, Ir and NiAl, derived from measurements (three are those of functionals that match molecular beams, one of them RPBE), the mean absolute error was 0.41 eV (46% of the mean size) in rev-vdW-DF2, 0.50 (55%) in r²SCAN+rVV10, 0.35 (39%) in optB88-vdW and 0.16 (18%) in RPBE. On average rev-vdW-DF2 put the 7 from the gas 0.56 eV (77%) too low, the 5 splittings on the surface 0.29 eV (31%) too low and the 3 recombinations 0.28 eV (22%) too high. In rev-vdW-DF2, 29 differences between them of over 0.2 eV (0.87 on average) were 58% off, and 86% had the right sign. So rev-vdW-DF2 missed our pass mark (0.2 eV and 25%, with differences under 50% off and 85% right in sign). RPBE met it. Trends between faces are barely tested. No measured case had a halogen, a precursor or a large ligand, or was on Mo or a silicide.", "In all 26 whole reactions that were checked against tabulated enthalpies (of metal halides, carbonyls and RuO₄), all four methods put the way from the gaseous precursor to the film too far uphill, by a mean 1.6 to 1.9 eV a molecule (47% to 57% of the mean size). Their spread doesn't show this error, and how it's shared among the steps is unknown.", "A random 162 steps were searched again on PET-MAD alone, about three times as hard and from another seed. In rev-vdW-DF2 its top was over 0.1 eV lower (about 14% of a typical barrier) in 24, and that much higher in 11. Only 10 of the lower ones were converged saddles that lead to the products, and those were at most 0.5 eV lower.", "As a test of the program alone, VASP made r²SCAN+rVV10 single points on the same structures for 1099 steps of smaller fragments without spin. Its barriers differed from our DFT code's by a mean 0.004 eV (0.6% of their mean size), and by at most 0.03."], "outcome": "The top is a saddle that was converged on DFT's forces, with a negative curvature along its mode. DFT relaxations from its two sides gave the structures before and after it. Those could stop at 0.05 eV/Å, so either may be a shelf and no true minimum. The Mo–Br distance is already 3.27 Å in the minimum before this saddle, as such a bond is stretched in the reactant too.", "top_above_the_reactants_eV": {"rev-vdW-DF2": 0.01, "r²SCAN+rVV10": 0.01, "optB88-vdW": 0.0, "RPBE": 0.02, "range": "0.02 eV, of values near zero (0.01 eV without RPBE)"}, "reaction_energy_eV": {"rev-vdW-DF2": -0.04, "r²SCAN+rVV10": 0.01, "optB88-vdW": -0.06, "RPBE": -0.18, "range": "0.19 eV, of values near zero (0.07 eV without RPBE)", "signs": "too near zero to tell"}, "rates": {"about": "By transition-state theory, at kT/h over the highest in free energy of the top and the two sides, with no tunnelling, diffusion or count of equivalent paths. Where two fragments meet, a constant is per site, and is to be multiplied by both coverages. The adsorbate's atoms vibrate harmonically on a rigid slab, with imaginary modes and those under 50 cm⁻¹ raised to that, which understates the entropy of what is loosely bound.", "°C": [200, 300, 400], "forward": {"rev-vdW-DF2_zero_point_change_to_the_top_eV": 0.0, "rev-vdW-DF2_prefactor_over_the_top_at_300_°C_per_s": "1.7e+12", "log10_rate_constant_per_s": {"rev-vdW-DF2": [12.2, 12.2, 12.2], "r²SCAN+rVV10": [12.2, 12.2, 12.2], "optB88-vdW": [12.2, 12.2, 12.2], "RPBE": [12.1, 12.1, 12.1], "range": [0.1, 0.1, 0.1], "range_without_RPBE": [0.0, 0.0, 0.0]}}, "backward": {"rev-vdW-DF2_zero_point_change_to_the_top_eV": -0.01, "rev-vdW-DF2_prefactor_over_the_top_at_300_°C_per_s": "6.6e+11", "log10_rate_constant_per_s": {"rev-vdW-DF2": [11.4, 11.5, 11.5], "r²SCAN+rVV10": [12.0, 11.9, 11.9], "optB88-vdW": [11.3, 11.4, 11.4], "RPBE": [9.8, 10.2, 10.4], "range": [2.2, 1.7, 1.5], "range_without_RPBE": [0.7, 0.5, 0.5]}}}, "in_rev-vdW-DF2": {"apart": {"Mo(HBr)NBr2*": "Mo to 4 Mo; Br to 1 Mo (×3); N to 1 Mo", "MoNBr2*": "Mo to 4 Mo; Br to 1 Mo (×2); N to 1 Mo", "HBr*": "Br to 1 Mo"}, "along_the_path": {"before": {"eV_against_the_top_on_the_structures_mesh": -0.01, "parting_Mo1–Br2_Å": 3.27, "bonded": "Mo to 4 Mo; Br to 1 Mo (×3); N to 1 Mo"}, "top": {"eV_against_the_top_on_the_structures_mesh": 0.0, "parting_Mo1–Br2_Å": 3.66, "bonded": "Mo to 4 Mo; Br to 2 Mo; Br to 1 Mo (×2); N to 1 Mo"}, "after": {"eV_against_the_top_on_the_structures_mesh": -0.12, "parting_Mo1–Br2_Å": 4.92, "bonded": "Mo to 4 Mo; Br to 1 Mo (×3); N to 1 Mo"}}, "at_the_top": {"bonds_to_the_slab_Å": {"Mo1–Mo(s)": [2.7, 2.87, 2.9, 3.22], "Br2–Mo(s)": [2.84, 3.17], "Br4–Mo(s)": [2.67], "Br5–Mo(s)": [2.73], "N6–Mo(s)": [2.06]}, "own_bonds_Å": {"Br2–H3": 1.52, "Mo1–Br4": 2.55, "Mo1–Br5": 2.6, "Mo1–N6": 1.72}, "bader_charge_e": -0.96, "bader_charges_e": {"Mo1": 1.02, "Br2": -0.26, "H3": 0.2, "Br4": -0.51, "Br5": -0.49, "N6": -0.92}, "work_function_eV": {"clean": 4.15, "with_it": 4.18}, "d_band_centre_of_the_bonded_atoms_when_clean_eV": -0.31, "largest_move_of_a_slab_atom_Å": 0.17, "wavenumbers_cm-1": "8 51 57 69 83 89 96 118 124 141 178 235 296 428 459 529 890 1659", "structure_Å": "Mo1 0.00 0.00 1.78; Br2 -2.93 -2.13 2.28; H3 -2.80 -0.66 2.65; Br4 1.33 -2.08 2.44; Br5 -2.11 1.35 2.49; N6 1.21 1.22 1.79; Mo(s) -1.78 -1.71 -0.29; Mo(s) 1.23 1.25 -0.27; Mo(s) -1.69 1.26 -0.21; Mo(s) 1.19 -1.70 -0.20; Mo(s) -4.79 -1.77 -0.27"}}, "doubts": ["Some of these results are doubtful; see the notes after them."], "notes_on_the_results": {"doubts": ["Mo(HBr)NBr2* is 0.15 eV higher in rev-vdW-DF2 in the lowest pose found with no bond past the usual limit.", "On a rigid slab the saddle has no imaginary mode, so its lowest one is left out of the rates."]}, "run_times": ["a search for a fragment's poses with the learned potential PET-MAD (114 atoms): 1,340 s on 16 vCPUs (AMD EPYC).", "a search for a step's saddles with the learned potential PET-MAD, 2 runs (114 atoms): 1,211 to 3,147 s each on 16 vCPUs (Intel Xeon).", "rev-vdW-DF2 search for a saddle and its ends in our DFT code, with the learned potential PET-MAD choosing the steps, 4 runs (114 atoms): 686 to 5,807 s each on 16 vCPUs (AMD EPYC, Intel Xeon).", "rev-vdW-DF2 relaxation of a slab in our DFT code (108 atoms): 56 s on 16 vCPUs (AMD EPYC).", "rev-vdW-DF2 single point on a slab in our DFT code, with a search for lower electronic states, 3 runs (108 to 114 atoms): 31 to 1,487 s each on 16 vCPUs (AMD EPYC, Intel Xeon).", "r²SCAN+rVV10 single point on a slab in our DFT code, with a search for lower electronic states, 2 runs (108 to 114 atoms): 227 to 404 s each on 16 vCPUs (AMD EPYC, Intel Xeon).", "optB88-vdW single point on a slab in our DFT code, with a search for lower electronic states, 2 runs (108 to 114 atoms): 78 to 95 s each on 16 vCPUs (AMD EPYC, Intel Xeon).", "RPBE single point on a slab in our DFT code, with a search for lower electronic states, 2 runs (108 to 114 atoms): 82 to 122 s each on 16 vCPUs (AMD EPYC, Intel Xeon).", "searches for saddles and their ends with a learned potential, and not DFT (114 atoms): 46 s on one shared H100.", "rev-vdW-DF2 force constants of an adsorbate by finite differences in our DFT code (114 atoms): 787 s on 16 vCPUs (AMD EPYC)."]}